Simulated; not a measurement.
{"property": "capture of carriers at a defect's level", "host": "α-Al₂O₃", "formula": "Al2O3", "space_group": "R-3c", "defect": "Ga on a site of Al next to Mg on a site of Al", "symbol": "Ga_Al–Mg_Al", "level": "(+1/0)", "series": ["Capture at the levels of Ga_Al–Mg_Al in α-Al₂O₃", "Capture at the (+1/0) level of Ga_Al in α-Al₂O₃, alone and with a neighbouring defect", "Capture at the (+1/0) level of Mg_Al in α-Al₂O₃, alone and with a neighbouring defect"], "method": "Every value is calculated by DFT, and not measured, in our plane-wave PAW DFT code. Each is under its method's name: the screened hybrid HSE06; DD-r²SCAN, which is r²SCAN with a share of 1/ε∞ = 0.322 of unscreened exact exchange; the middle-range hybrid HISS; or plain r²SCAN, whose gap is too narrow. The cell has 190 sites, on r²SCAN's lattice, with one mean-value k-point and smooth cutoffs centred on 510 eV (HSE06 and HISS) and 540 eV (DD-r²SCAN and r²SCAN). Each charge's start came from a search of many sites, shapes and spins in r²SCAN and HSE06, on an earlier build. HSE06 relaxed those starts. To find two states that a downhill path joins, one charge's structure is then given the other charge and relaxed. Each method relaxed both states at those spins, and followed each along the line through the minima, with closed shells kept unpolarised. Lower electronic states were searched for at both minima's structures, and not at the other points. The points take a looser SCF tolerance than the default, which moved a test's energy by under 0.2 meV. Where the carrier leaves its orbital on the defect, the difference of the two curves is extended as a straight line. Levels have Kumagai and Oba's correction (Phys. Rev. B 89, 195205), and count from that method's own band edges. The ions beyond the cell are added, as a second vibration that a point charge displaces, to the relaxation energies, Huang–Rhys factors, light, barriers and cross-sections. Cross-sections follow Alkauskas, Yan and Van de Walle (Phys. Rev. B 90, 075202), on each method's anharmonic curves. All take HSE06's electron–phonon coupling with the bands within 26 meV of the edge, uncorrected for the cell's charge, and a point charge's Sommerfeld factor at HSE06's harmonic mean mass. That analysis is by our own code. There is no spin–orbit coupling, dispersion term, vibrational entropy or narrowing of the gap by vibrations.", "lab_check": {"result": "This kind missed most of the marks that were set before it was compared with measurements. Only its levels passed. The figures are HSE06's, mostly for Si, Ge and GaN, and no gate oxide or silicon nitride was checked.", "levels": "Passed in HSE06 and DD-r²SCAN, and missed in the other two. 55 of 57 were found, and missed by 0.13 eV on average (10% of the gap), and by up to 0.67. DD-r²SCAN's missed by 0.13, HISS's by 0.18 and r²SCAN's by 0.28. Differences within a host missed by 0.14 eV, which is 90% of their mean size, though those over 0.2 eV had the right sign in 93% of pairs. The only three in oxides (Ga₂O₃ and ZnO) were all about 0.4 eV too shallow (34 to 71% of their depth). HSE06's gaps of GaN and AlN are 8% too narrow, and the other hybrids' 5 to 16% too wide. Oxides' gaps may be further off.", "relaxation_energies": "Missed. 20 were too large by 0.17 eV on average (53% of the measured mean), as an offset and not a factor, and the other hybrids' were larger still. In GaN about 0.07 eV of that comes from how the measured ones are defined. Changes within a host were good to 28%, and those over 0.1 eV had the right sign in 96% of pairs. Ten phonon energies were 37% too low, largely as they leave out the ions beyond the cell.", "light": "Missed. All 16 energies were too low, by 0.45 eV on average (17%; DD-r²SCAN's missed by 12% and HISS's by 11%) and by up to 1.3 in ZnO, though changes over 0.2 eV within a host all had the right sign. Ten widths in GaN were within 11% on average, but their order was unreliable.", "cross_sections": "Missed badly. 30 of 44 got a value. The 16 that release under three times their relaxation energy were off by a median factor of 10, and by up to 10⁵. The other 14 were off by a median factor of about 6,000, and by up to 10¹⁰ or more, nearly all too low, as were all 7 at attractive centres.", "barriers": "Missed. The cross-sections' own had a value for only 11, which missed by 0.02 eV on average, or as much as their size. Of the 16 classical barriers on the curves, 8 were under 0.1 eV, and the rest were 0.12 to 2.3 eV. So a high barrier or a small cross-section here doesn't show that the real capture is slow."}, "known_error": "A random sample, of 69 levels of 25 defects, was repeated in HSE06 in a cell about twice as large, at one k-point. In gaps over 2 eV the levels moved by 0.3% of the gap on average, the relaxation energies by 1.5% of their mean and the barriers by 5% of theirs. In narrower gaps those were 1.3%, 7% and 27%, the last mostly in a few cases. Cross-sections typically moved under twofold, but at worst by over 10⁵ (in Ge). By the later, fuller set of those repeats, about one in nine distances between the minima, and one in seven Huang–Rhys factors, moved by 10% or more. Searching 26 crossings in all coordinates changed their barriers by about 20% of their mean, and lowered 5 by over 0.1 eV. In a small cell, VASP's HSE06 repeated 172 sums of the two relaxation energies to 0.3% of their mean in the wider gaps, and to 0.5% in the narrower. In one more it ended in another electronic state, and was 55% higher. A barrier that rests on an extended curve is rough. Searching 61 defects again, with three times the random moves, found a lower state at 7 of their 183 stable charges (4%).", "definitions": "Q is the mass-weighted distance along the straight line from the higher charge's minimum (x = 0) to the lower's (x = 1). A charge's relaxation energy is its energy at the other's structure above its own minimum. Its phonon energy is from the cell's curvature along Q about that minimum, and its Huang–Rhys factor counts the phonons in its relaxation. A barrier on the curves is the least classical energy at which the two states meet, with the carrier at its band's edge. Tunnelling or a crossing off the line can make a real activation energy far lower, and a repulsive centre's field adds to it. Marcus's is (released − λ)²/4λ, for the mean relaxation energy λ, where the two are within twofold. A capture is inverted if it releases more than the final charge's relaxation energy. Light's energies are vertical ones, between the level and that band's edge. They're given where they lie in the gap and both charges keep the carrier on the defect, and don't show that it glows. A width is at half height, for a Gaussian. It takes one vibration along the line for all those in the cell, and so is narrower than they would give wherever soft and stiff ones both take part. A cross-section is for direct capture by many phonons alone, into one final structure, and is the coefficient over √(3kT/m), with the density-of-states mass. It leaves out capture through excited or hydrogen-like states, other vibrations, Auger capture and light, so a real one can be far larger. The carrier is taken to be in its band, though many oxides trap holes by themselves. A host's atom between the sites, with an empty site beside it, has sometimes just swung aside by about 1 Å, with its bonds whole. A small v is a vacancy.", "notes_with_values_in_HSE06_unless_they_name_another_method": ["Some of these results are doubtful; see the notes after them."], "band_gap_eV": {"HSE06": 8.11, "DD-r²SCAN": 10.15, "HISS": 9.45, "r²SCAN": 7.15}, "level_above_valence_band_eV": {"HSE06": 0.35, "DD-r²SCAN": 1.33, "HISS": 0.78, "r²SCAN": -0.12}, "distance_between_the_minima_u½Å": {"HSE06": 1.55, "DD-r²SCAN": 1.73, "HISS": 1.72, "r²SCAN": 0.68}, "longest_move_of_an_atom_Å": {"HSE06": 0.16, "DD-r²SCAN": 0.17, "HISS": 0.17, "r²SCAN": 0.05}, "part_of_each_relaxation_energy_from_ions_beyond_the_cell_eV": 0.39, "states": [{"charge": 1, "net_spin_μB": 2, "structure_in_HSE06": "One Mg lies on a 6-fold site of Al, with 6 O at 1.93 to 2.28 Å. One Ga lies on a 6-fold site of Al, with 6 O at 1.84 to 2.35 Å. Those two atoms are 2.87 Å apart.", "relaxation_is_a_rough_one_from_an_extended_curve_in": "HSE06, DD-r²SCAN and HISS", "relaxation_energy_eV": {"HSE06": 1.18, "DD-r²SCAN": 1.52, "HISS": 1.48, "r²SCAN": 0.43}, "phonon_energy_meV": {"HSE06": 53, "DD-r²SCAN": 58, "HISS": 58, "r²SCAN": 26}, "Huang_Rhys_factor": {"HSE06": 18.0, "DD-r²SCAN": 23.0, "HISS": 22.0, "r²SCAN": 4.9}}, {"charge": 0, "net_spin_μB": 1, "structure_in_HSE06": "One Mg lies on a 6-fold site of Al, with 6 O at 1.94 to 2.07 Å. One Ga lies on a 6-fold site of Al, with 6 O at 1.84 to 2.34 Å. Those two atoms are 2.93 Å apart.", "relaxation_energy_eV": {"HSE06": 1.39, "DD-r²SCAN": 1.73, "HISS": 1.73, "r²SCAN": 0.45}, "phonon_energy_meV": {"HSE06": 64, "DD-r²SCAN": 64, "HISS": 64, "r²SCAN": 41}, "Huang_Rhys_factor": {"HSE06": 19.0, "DD-r²SCAN": 25.0, "HISS": 25.0, "r²SCAN": 4.9}}], "electron_capture": {"reaction": "Ga_Al–Mg_Al(+1) + e⁻ → Ga_Al–Mg_Al(0)", "centre": "attractive", "energy_released_eV": {"HSE06": 7.76, "DD-r²SCAN": 8.82, "HISS": 8.66, "r²SCAN": 7.27}, "barrier_rests_on_an_extended_curve_in": "HSE06, DD-r²SCAN, HISS and r²SCAN", "barrier_on_the_curves_eV": {"HSE06": "over 2.5", "DD-r²SCAN": "over 2.5", "HISS": "over 2.5", "r²SCAN": "over 2.5"}, "Marcus's_barrier_eV": {"HSE06": "over 2.5", "DD-r²SCAN": "over 2.5", "HISS": "over 2.5", "r²SCAN": "over 2.5"}, "emitted_light_eV": {"HSE06": 6.37, "DD-r²SCAN": 7.09, "HISS": 6.93, "r²SCAN": 6.82}, "its_width_at_0_K_eV": {"DD-r²SCAN": 0.83, "HISS": 0.83, "r²SCAN": 0.5}, "doubts_on_the_cross_section": "In HSE06 the capture releases over three times its relaxation energy, where one vibration gives far too little, and other routes usually take over. The coupling along the line is very weak, as it is where symmetry forbids it, so other vibrations, or a band just past the edge, may carry the capture. The coupling was taken at a minimum beyond the stretch over which the curves follow one orbital, so it may be another orbital's. An attractive centre often captures much faster through its hydrogen-like states.", "direct_multiphonon_cross_section_at_300_K_cm²": {"HSE06": "under 1e-24", "DD-r²SCAN": "under 1e-24", "HISS": "under 1e-24", "r²SCAN": "under 1e-24"}, "in_HSE06": {"coupling_eV_per_u½Å": 0.0028, "coupling_taken_at": "Ga_Al–Mg_Al(+1)", "Sommerfeld_factor_at_300_K": 10.0}}, "hole_capture": {"reaction": "Ga_Al–Mg_Al(0) + h⁺ → Ga_Al–Mg_Al(+1)", "centre": "neutral", "energy_released_eV": {"HSE06": 0.35, "DD-r²SCAN": 1.33, "HISS": 0.78, "r²SCAN": -0.12}, "barrier_rests_on_an_extended_curve_in": "HSE06, DD-r²SCAN and HISS", "barrier_on_the_curves_eV": {"DD-r²SCAN": 0.01}, "Marcus's_barrier_eV": {"HSE06": 0.17, "DD-r²SCAN": 0.01, "HISS": 0.11, "r²SCAN": 0.18}, "absorbed_light_that_frees_the_carrier_eV": {"HSE06": 1.74, "DD-r²SCAN": 3.06, "HISS": 2.52, "r²SCAN": 0.33}, "doubts_on_the_cross_section": "The coupling was taken at a minimum beyond the stretch over which the curves follow one orbital, so it may be another orbital's.", "direct_multiphonon_cross_section_at_300_K_cm²": {"HSE06": 1.5e-16, "DD-r²SCAN": 1.9e-14, "HISS": 1.4e-15, "r²SCAN": 1.1e-17}, "its_range_among_the_hybrids_in_decades": 2.1, "in_HSE06": {"coupling_eV_per_u½Å": 0.058, "coupling_taken_at": "Ga_Al–Mg_Al(+1)", "Sommerfeld_factor_at_300_K": 1.0, "coefficient_at_300_K_cm³_per_s": 1.2e-09, "cross_section_cm²": {"150 K": 1e-16, "450 K": 2.8e-16}, "its_activation_energy_near_300_K_eV": 0.03}}, "agreement_between_methods": {"the_level_lies": {"in the gap's lower half": "HSE06, DD-r²SCAN and HISS", "outside the gap": "r²SCAN"}, "the_lower_barrier_on_the_curves_is": {"the hole's": "HSE06, DD-r²SCAN, HISS and r²SCAN"}, "the_electron's_capture_is": {"inverted": "HSE06, DD-r²SCAN, HISS and r²SCAN"}, "the_hole's_capture_is": {"not inverted": "HSE06, DD-r²SCAN, HISS and r²SCAN"}, "range_of_λ_among_the_hybrids_as_percent_of_its_mean": 23}, "atoms_in_HSE06": {"orbital_that_takes_the_carrier": "By Löwdin's projections at x = 0.5 and one k-point, which can make like atoms differ, it has 49% on O10 (mostly p) and 20% on O13 (mostly p), and 9% on the half of the atoms that is furthest from the defect.", "bonds_and_near_distances_that_change_most_Å_from_+1_to_0": ["O10–Mg1 2.283 → 2.034", "O10–O13 2.42 → 2.66", "Al1–O10 2.050 → 1.940", "Al4–O13 2.060 → 1.955", "O10–Al2 1.944 → 1.840", "Al3–O14 1.869 → 1.966", "Al2–O12 1.903 → 1.999"], "columns": "atom | place at x = 0, in Å from the defect's middle | move to x = 1, in Å | moments at x = 0 and 1, in μB | Bader charges likewise", "nearest_atoms": ["Mg1 | 0.04 1.39 -0.35 | -0.02 0.07 0.05 | 0.02 0.01 | 1.74 1.74", "Ga1 | -0.04 -1.39 0.35 | 0.00 0.00 0.00 | 0.01 0.01 | 2.01 2.01", "O1 | -0.94 -2.81 1.08 | 0.00 -0.01 0.00 | 0.00 0.00 | -1.60 -1.61", "O2 | -0.72 0.18 1.11 | -0.01 -0.04 0.00 | 0.01 0.01 | -1.58 -1.58", "O3 | 1.73 -1.41 1.01 | 0.00 -0.01 0.00 | 0.02 0.02 | -1.58 -1.59", "O4 | -1.72 1.55 -1.13 | 0.00 -0.02 -0.02 | 0.01 0.00 | -1.71 -1.71", "O5 | 1.01 2.88 -1.11 | 0.03 -0.01 -0.04 | 0.02 0.01 | -1.70 -1.71", "O6 | 0.88 -0.06 -1.35 | -0.01 0.02 0.02 | 0.61 0.65 | -1.14 -1.10", "O7 | -1.41 -1.34 -1.12 | -0.01 -0.01 -0.01 | 0.01 0.01 | -1.63 -1.64", "O8 | 1.50 1.44 1.11 | 0.04 -0.03 -0.01 | 0.02 0.00 | -1.70 -1.72", "O9 | 0.79 -2.58 -1.15 | 0.00 0.00 0.00 | 0.05 0.05 | -1.62 -1.62", "O10 | -0.82 2.81 1.23 | 0.08 -0.10 -0.10 | 0.60 0.00 | -1.18 -1.72", "Al1 | 0.07 1.38 2.41 | -0.03 0.04 -0.06 | 0.01 0.00 | 2.59 2.59", "Al2 | -2.43 2.78 0.15 | 0.10 -0.02 0.06 | 0.01 0.00 | 2.59 2.59", "O11 | 1.66 1.28 -3.24 | 0.02 0.00 -0.02 | 0.19 0.14 | -1.57 -1.61", "Al3 | 0.10 4.26 1.93 | -0.07 -0.10 -0.04 | 0.01 0.00 | 2.59 2.59", "O12 | -3.85 2.79 -1.13 | 0.02 0.01 0.01 | 0.00 0.00 | -1.72 -1.72", "O13 | -1.43 4.12 3.16 | 0.01 0.05 0.08 | 0.22 0.00 | -1.54 -1.73", "O14 | 0.78 5.42 3.23 | -0.01 0.00 -0.01 | 0.00 0.00 | -1.73 -1.73", "Al4 | 0.07 4.13 4.57 | -0.03 0.02 -0.03 | 0.00 0.00 | 2.59 2.59"]}, "curves_in_HSE06": {"columns": "x | Q in u½Å | the cell's energy in eV above its own minimum, of Ga_Al–Mg_Al(+1) | of Ga_Al–Mg_Al(0). Brackets mark a point that the curve leaves out, as one charge's electrons are changing their state there or before it, and a dash one that wasn't obtained.", "points": ["-1.69 | -2.62 | 2.609 | –", "-1.25 | -1.94 | 1.407 | –", "-0.83 | -1.29 | 0.609 | –", "-0.43 | -0.67 | 0.158 | (1.316)", "0.00 | 0.00 | 0.000 | (0.992)", "0.25 | 0.39 | 0.049 | 0.636", "0.50 | 0.78 | 0.180 | 0.288", "0.75 | 1.16 | (0.339) | 0.073", "1.00 | 1.55 | (0.425) | 0.000", "1.35 | 2.09 | (0.592) | 0.148", "1.70 | 2.63 | (1.045) | 0.613", "2.04 | 3.16 | (1.830) | 1.418", "2.38 | 3.70 | (3.013) | 2.626"]}, "host_crystal": {"primitive_cell_Å": ["-4.7596 0.0000 0.0000", "2.3798 -4.1219 0.0000", "-2.3798 1.3740 4.3321"], "supercell_matrix": [[-2, -3, -1], [0, 2, -1], [3, 0, -1]], "nearest_image_Å": 12.7, "means_over_directions_in_r²SCAN": {"optical_permittivity": 3.1, "static_permittivity": 10.1, "mean_longitudinal_optical_phonon_meV": 108}, "masses_of_one_band_and_valley_in_HSE06": {"electron": {"density_of_states": 0.38, "harmonic_mean": 0.38}, "hole": {"density_of_states": 2.1, "harmonic_mean": 0.9}}}, "notes_on_the_results": {"notes_with_values_in_HSE06_unless_they_name_another_method": ["When the search's Ga_Al–Mg_Al(+1), which is 0.06 eV above the lowest, was given an electron, it relaxed to a state 0.19 eV above the lowest Ga_Al–Mg_Al(0).", "In HSE06 the carrier changes its orbital on the defect between the minima. The curves keep to one orbital, so barriers beyond that change are less sure.", "In r²SCAN the level lies outside the gap, so one of the two charges would give up its carrier to a band.", "In r²SCAN the carrier's orbital reaches across much of the cell, so its values may depend on the cell's size."]}, "run_times": ["HSE06 relaxation and search for lower electronic states in our DFT code, 4 runs (190 atoms): 24 to 53 s each on one H100.", "HSE06 in our DFT code: both charges' relaxations, the points of both curves, and the searches for lower electronic states (190 atoms): 226 s on one H100.", "HSE06 relaxation of the perfect supercell, and band edges in the primitive cell, in our DFT code (190 atoms): 22 s on one H200.", "HSE06 electron–phonon couplings with the band edges in our DFT code (190 atoms): 101 s on one H100.", "DD-r²SCAN in our DFT code: both charges' relaxations, the points of both curves, and the searches for lower electronic states (190 atoms): 275 s on one H100.", "DD-r²SCAN relaxation of the perfect supercell, and band edges in the primitive cell, in our DFT code (190 atoms): 14 s on one H200.", "HISS in our DFT code: both charges' relaxations, the points of both curves, and the searches for lower electronic states (190 atoms): 278 s on one H100.", "HISS relaxation of the perfect supercell, and band edges in the primitive cell, in our DFT code (190 atoms): 28 s on one H200.", "r²SCAN in our DFT code: both charges' relaxations, the points of both curves, and the searches for lower electronic states (190 atoms): 915 s on 32 vCPUs (Intel Xeon 6975P-C).", "r²SCAN relaxation of the perfect supercell, and band edges in the primitive cell, in our DFT code (190 atoms): 12 s on 32 vCPUs (AMD EPYC)."]}